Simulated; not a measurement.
{"formula": "Ca4AgGa3", "space_group": "Pmm2", "property": "electric field gradients and quadrupole couplings", "method": {"name": "r²SCAN", "program": "dft", "known_error": "In our tests on 74 crystals, 83 quadrupole couplings of various elements lay typically 10% from the measured ones, and within 25% four times in five, though small ones can be far off."}, "notes": ["The gradients are for atoms at rest. Vzz is the tensor's principal value of largest size. A coupling is the size of eQVzz/h, for the isotope's tabulated quadrupole moment Q (Stone, IAEA, INDC(NDS)-0833, 2021). A site's number counts its element's sites in the structure's order."], "caution": "Some of these results are doubtful; see the notes after them.", "structure": {"cell": {"a": 4.14, "b": 4.415, "c": 11.49}, "sites": [["Ca", "1a", 0, 0, 0], ["Ca", "1b", 0, 0.5, 0.2856], ["Ca", "1c", 0.5, 0, 0.4943], ["Ca", "1d", 0.5, 0.5, 0.7882], ["Ag", "1a", 0, 0, 0.7041], ["Ga", "1b", 0, 0.5, 0.5744], ["Ga", "1c", 0.5, 0, 0.2104], ["Ga", "1d", 0.5, 0.5, 0.0747]], "relaxed_in": "r²SCAN", "starting_structure": "a calculated one from the Alexandria database"}, "values": {"sites": {"Ca1": {"Vzz_1e21_V_per_m2": 0.63, "asymmetry": 0.1, "isotope": "43Ca", "quadrupole_coupling_size_MHz": 0.621, "highest_NQR_line_MHz": 0.133}, "Ca2": {"Vzz_1e21_V_per_m2": 0.72, "asymmetry": 0.43, "isotope": "43Ca", "quadrupole_coupling_size_MHz": 0.707, "highest_NQR_line_MHz": 0.149}, "Ca3": {"Vzz_1e21_V_per_m2": -0.29, "asymmetry": 0.67, "isotope": "43Ca", "quadrupole_coupling_size_MHz": 0.284, "highest_NQR_line_MHz": 0.058}, "Ca4": {"Vzz_1e21_V_per_m2": -0.63, "asymmetry": 0.89, "isotope": "43Ca", "quadrupole_coupling_size_MHz": 0.621, "highest_NQR_line_MHz": 0.122}, "Ag": {"Vzz_1e21_V_per_m2": 11.7, "asymmetry": 0.37}, "Ga1": {"Vzz_1e21_V_per_m2": 5.22, "asymmetry": 0.24, "Vzz_axis": "along a", "isotope": "69Ga", "quadrupole_coupling_size_MHz": 21.6, "highest_NQR_line_MHz": 10.9}, "Ga2": {"Vzz_1e21_V_per_m2": 5.58, "asymmetry": 0.29, "Vzz_axis": "along a", "isotope": "69Ga", "quadrupole_coupling_size_MHz": 23.1, "highest_NQR_line_MHz": 11.7}, "Ga3": {"Vzz_1e21_V_per_m2": 5.32, "asymmetry": 0.04, "Vzz_axis": "along a", "isotope": "69Ga", "quadrupole_coupling_size_MHz": 22.0, "highest_NQR_line_MHz": 11.0}}}, "ground_state": {"method": "r²SCAN", "program": "dft", "energy_above_hull_meV_per_atom": 27, "magnetic_order": "none"}, "notes_on_the_results": {"notes": ["By Löwdin's projections, Ga1's p orbital along the axis of Vzz holds 0.85 electrons, and the two across it 0.98 each on average; Ga2's p orbital along the axis of Vzz holds 0.81 electrons, and the two across it 0.86 each on average; Ga3's p orbital along the axis of Vzz holds 0.81 electrons, and the two across it 0.86 each on average. These counts move charge from anions to cations, so they compare only between sites with like neighbours, and to about 0.03 electron. In our tests an imbalance of under 0.2 electron followed the gradient poorly.", "At Ca1, Ca2, Ca3, Ca4 and Ag, a coarser mesh of k-points may change the gradient by up to a quarter, or by 0.04 × 10²¹ V/m² where it is small.", "Where the asymmetry is near 1, Vzz's sign and axis say little."]}, "run_times": {"this_property": ["r²SCAN single point with electric field gradients, 2 runs (8 atoms): 22 s (880 k-points) and 34 s (1,820 k-points) on 16 vCPUs (AMD EPYC).", "r²SCAN single point (8 atoms, 432 k-points): 53 s on 4 vCPUs (AMD EPYC).", "Together these used 18 vCPU-minutes."]}}